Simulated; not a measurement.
{"formula": "La3Y", "space_group": "I4/mmm", "property": "electric field gradients and quadrupole couplings", "method": {"name": "r²SCAN", "program": "dft", "known_error": "In our tests on 74 crystals, 83 quadrupole couplings of various elements lay typically 10% from the measured ones, and within 25% four times in five, though small ones can be far off."}, "notes": ["The gradients are for atoms at rest. Vzz is the tensor's principal value of largest size. A coupling is the size of eQVzz/h, for the isotope's tabulated quadrupole moment Q (Stone, IAEA, INDC(NDS)-0833, 2021). A site's number counts its element's sites in the structure's order."], "caution": "Some of these results are doubtful; see the notes after them.", "values": {"sites": {"La1": {"Vzz_1e21_V_per_m2": 5.81, "asymmetry": 0.0, "Vzz_axis": "along c", "isotope": "139La", "quadrupole_coupling_size_MHz": 28.9, "highest_NQR_line_MHz": 6.2}, "La2": {"Vzz_1e21_V_per_m2": -2.02, "asymmetry": 0.0, "Vzz_axis": "along c", "isotope": "139La", "quadrupole_coupling_size_MHz": 10.0, "highest_NQR_line_MHz": 2.15}, "Y": {"Vzz_1e21_V_per_m2": -1.39, "asymmetry": 0.0}}}, "structure": {"cell": {"a": 5.25, "c": 10.529}, "sites": [["La", "2a", 0, 0, 0], ["La", "4d", 0, 0.5, 0.25], ["Y", "2b", 0, 0, 0.5]], "relaxed_in": "r²SCAN", "starting_structure": "a calculated one from the Alexandria database"}, "ground_state": {"method": "r²SCAN", "program": "dft", "energy_above_hull_meV_per_atom": 34, "magnetic_order": "none"}, "notes_on_the_results": {"notes": ["At Y, a coarser mesh of k-points may change the gradient by up to a quarter, or by 0.04 × 10²¹ V/m² where it is small.", "The remaining notes are on the crystal's structure and ground state.", "Another structure of this formula, one built by analogy with a form of Nd₃Y, in space group P-6m2, lies 29 meV per atom below the crystal."]}, "run_times": {"this_property": ["r²SCAN single point with electric field gradients (4 atoms, 6,615 k-points): 6 s on 16 vCPUs (AMD EPYC).", "r²SCAN single point with electric field gradients (4 atoms, 3,200 k-points): 39 s on 4 vCPUs (Intel Xeon).", "Together these used 4.2 vCPU-minutes."]}}